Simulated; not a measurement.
{"formula": "Ag2HgSiS4", "space_group": "Pmn2_1", "property": "point defect", "of": {"defect": "S on Hg's site"}, "method": {"name": "HSE06 supercell at one k-point, with the atoms held where r²SCAN left them after a search in PBEsol, and corrected for its size", "program": "VASP 6.6.1, with our DFT code for the band gap and the permittivities, and pydefect 0.10.1 for the correction"}, "notes": ["Charges from +4 to 0 were calculated, in a supercell of 48 atoms whose images lie 9.7 Å apart. There, at one mean-value k-point, away from Γ, VASP relaxed 15 defect structures with PBEsol, and then, with r²SCAN, the best at each charge that the defect held. A relaxation stops, often at its first step in the second functional, once it is predicted to gain under 4 meV more in the first or 8 meV in the second, and that gain is counted. One that runs out of steps may have up to 50 meV left. The size correction (after Kumagai and Oba) uses a static permittivity of 9.7 to 16.7 by axis.", "VASP then ran HSE06 on three of the defect's structures and on the perfect cell, with the atoms held. Those are the states that were stable in r²SCAN or might become so, and the hybrid hasn't tested any other charge. The valence-band top is the perfect cell's highest level, moved by r²SCAN's step from its k-point to the true top, and the gap of 1.7 eV is HSE06's by our DFT code. These values leave out spin–orbit coupling, which hardly changes the ground state's gap.", "Only the nearest neighbours are listed, so longer bonds may be left out.", "The remaining notes are on the crystal's structure and ground state.", "r²SCAN puts Cu's and Ag's filled d levels too high, so such a compound's gap is typically 0.6 to 1.1 eV too narrow, and can close."], "caution": "Some of these results are doubtful; see the notes after them.", "structure": {"cell": {"a": 7.665, "b": 7.04, "c": 6.636}, "sites": [["Ag", "4b", 0.2412, 0.1707, 0], ["Hg", "2a", 0, 0.3673, 0.4858], ["Si", "2a", 0, 0.6756, 0.9825], ["S", "2a", 0, 0.3913, 0.8726], ["S", "2a", 0, 0.6852, 0.3037], ["S", "4b", 0.2252, 0.827, 0.8778]], "relaxed_in": "r²SCAN", "starting_structure": "a guess, made by putting other elements into another crystal's structure, and relaxing or resizing it with learned potentials"}, "values": {"host_band_gap_eV": 1.65, "stable_charges": [0], "further_charges_may_be_stable": true, "transition_levels": []}, "ground_state": {"method": "r²SCAN", "program": "our DFT code", "energy_above_hull_meV_per_atom": 0, "magnetic_order": "none"}, "notes_on_the_results": {"notes": ["The defect is neutral at every Fermi level, with no level found in the gap. No positive state was found to be stable in the gap (though the crossing (+1/0) lies only 0.07 eV inside the valence band). No negative state was found to be stable in the gap.", "Counting from the valence-band top, the study from r²SCAN's energies, in the same gap, has no level in the gap.", "At a charge of 0, it has 2 S at 2.08 Å, where Hg had 4 S at 2.54 to 2.61 Å (of which 2 S are now 3.13 to 3.28 Å away), and lies 0.9 Å off the site.", "No run was made at a negative charge, since the search stops where PBEsol shows no level of the defect's own for more electrons, so such a state isn't ruled out. Not every starting structure settled in the search for a distortion that traps an electron at a charge of +2, so a lower state at a charge of +1 may have been missed."], "on_the_method": {"known_error": "This sort of defect wasn't checked systematically, but donors' levels deeper than 0.1 eV were 0.3 eV from measured ones on average, and anion vacancies' 0.5 eV."}}, "run_times": {"this_property": ["Our DFT code, r²SCAN single point (16 atoms, 36 k-points): 14 s on 4 vCPUs (AMD EPYC).", "Our DFT code, HSE06 single point (16 atoms, 54 k-points): 2.8 min on 16 vCPUs (AMD EPYC).", "Our DFT code, r²SCAN single point with band energies (16 atoms, 54 k-points, bands at 4 k-points): 20 s on 4 vCPUs (AMD EPYC).", "Our DFT code, r²SCAN DFPT Γ-point phonons, permittivity and Born charges with their ground state (16 atoms, 72 k-points, 294-point k-mesh for the density and further k-points of its own for the field's response): 4.0 min on 16 vCPUs (AMD EPYC).", "Our DFT code, r²SCAN DFPT Γ-point phonons with their ground state (16 atoms, 250 k-points): 3.8 min on 16 vCPUs (AMD EPYC).", "pydefect, finite-size charge corrections, 15 runs: 2 to 3 s each on 4 vCPUs, summing to 35 s.", "Its runs, timed or not, include those on the perfect crystal, and the semilocal search for the defect's structures."]}}